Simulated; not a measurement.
{"material": "amorphous Al₇₆B₂₄ oxide", "family": "silicate glasses and oxynitrides", "design": {"base": "Al", "second": "B", "second_percent": 24, "third": null, "third_percent": 0, "fourth": null, "fourth_percent": 0, "nitrogen": 0}, "nominal_atomic_percent": {"Al": 30.4, "B": 9.6, "O": 60.0}, "method": "One cell of this glass, which learned potentials quenched from the melt and DFT then relaxed. One cell's values scatter about the glass's. Springs kept the hot anions from pairing. So fast a quench leaves more disorder than a real glass has, and the composition may really crystallise or unmix. VASP then calculated the cells in r²SCAN+rVV10 at one k-point, without spin. A cell counts as relaxed if no force is over 0.15 eV/Å. A learned potential proposes how the ions follow a strain or a field, and directions in which it slides are pinned. That can leave one cell's modulus a fifth too high. The moduli are Voigt's averages, an upper bound. Neighbours are counted within 1.32 times the cation's usual distance to its three nearest anions, and their means are over the cations. The mean bond length averages each kind of bond's median. The formation energy is from the elements' crystals and molecules, whose runs had their own cutoff and k-meshes, with no correction. The electrons' responses are plain r²SCAN's. The spectrum is of independent electrons on a finer mesh, with the empty bands raised by HSE06's shift. Tauc's line is fitted where α is 30,000 to 200,000 per cm, and no gap is given where it ends well below the cells' lowest transitions. The index is at 633 nm, from ε∞ in a finite field, with that spectrum's dispersion.", "check_against_measurements": {"summary": "Against measurements on dense films and bulk glasses of oxides and oxynitrides, this method's mean error, and its root-mean-square error in a change, were: density 1% low and 5% (45 cases); Young's modulus 18% low and 21% (29 cases); index 1% high and 3% (34 cases); dielectric constant κ 3% low and 37% (76 cases); Tauc gap 13% low and 23% (31 cases, and 1 with no value). Over amorphous materials of all sorts, they were 1% high and 2% for 50 bond lengths, and 1% high and 13% for 53 coordination numbers. No formation energy or thermal conductivity was compared.", "properties": {"density": {"bar": "met", "least_change_taken_as_resolved": "12%"}, "Young's modulus": {"bar": "missed, with an error in a change of 21% (23% among films), against a bar of 11% and 64% for predicting no change", "least_change_taken_as_resolved": "26%"}, "refractive index": {"bar": "missed, with an error in a change of 4.1% among films, against a bar of 3.5% and 19% for predicting no change", "least_change_taken_as_resolved": "7%"}, "dielectric constant κ": {"bar": "missed, with an error in a change of 37% (45% among films), against a bar of 15% and 90% for predicting no change", "least_change_taken_as_resolved": "57%"}, "Tauc gap": {"bar": "missed, with an error in a change of 23%, against a bar of 9% and 39% for predicting no change", "least_change_taken_as_resolved": "26%"}, "mean bond length": {"bar": "missed, with an error in a change of 2.7% among films, against a bar of 2% and 22% for predicting no change", "least_change_taken_as_resolved": "4%"}, "mean coordination number": {"bar": "missed, with an error in a change of 13% (15% among films), against a bar of 10% and 69% for predicting no change", "least_change_taken_as_resolved": "17%"}}}, "atoms_in_the_cell": {"Al": 30, "B": 10, "O": 60}, "density_g_per_cm3": 2.959, "youngs_modulus_gpa": 146.25, "mean_coordination": 4.175, "mean_bond_length_angstrom": 1.731, "formation_energy_ev_per_atom": -3.048, "bulk_modulus_gpa": 113.473, "shear_modulus_gpa": 56.898, "failures": [], "structure_from_the_learned_potential": {"cubic_cell_side_angstrom": 10.169, "positions_angstrom": {"Al": [[6.241, 6.03, 1.524], [5.364, 8.203, 5.27], [3.673, 7.06, 7.113], [7.557, 8.013, 2.877], [8.125, 5.341, 6.266], [0.969, 1.454, 5.765], [4.601, 3.366, 2.555], [5.9, 5.767, 4.413], [0.938, 5.875, 8.111], [4.975, 9.44, 9.795], [7.428, 3.114, 5.11], [9.635, 3.139, 7.808], [1.677, 6.802, 3.695], [2.008, 3.624, 3.605], [5.261, 4.391, 7.488], [4.412, 2.678, 5.563], [3.052, 0.775, 1.704], [3.015, 9.847, 7.583], [8.44, 9.936, 5.478], [6.96, 3.636, 9.865], [2.847, 5.612, 1.102], [0.205, 9.323, 3.798], [4.247, 8.157, 2.253], [4.278, 2.155, 9.617], [7.954, 9.283, 9.823], [9.332, 1.802, 10.114], [2.07, 4.47, 6.171], [1.322, 8.484, 9.125], [7.816, 6.216, 8.886], [2.99, 9.652, 4.679]], "B": [[10.017, 0.207, 7.939], [0.152, 5.471, 0.14], [1.765, 2.335, 9.851], [9.955, 8.782, 1.288], [6.221, 0.585, 5.73], [9.23, 7.899, 7.495], [9.348, 6.063, 2.302], [4.797, 6.61, 9.399], [7.187, 2.861, 2.641], [9.568, 2.467, 2.601]], "O": [[8.825, 6.886, 6.6], [3.949, 8.71, 6.391], [6.52, 0.002, 9.957], [7.998, 6.33, 2.293], [0.377, 7.554, 7.976], [7.399, 4.957, 4.735], [10.049, 1.467, 7.225], [1.212, 10.016, 8.296], [0.488, 2.73, 9.473], [9.22, 0.261, 9.209], [5.419, 7.793, 9.276], [1.509, 5.666, 9.968], [8.674, 3.645, 6.367], [8.619, 8.918, 4.006], [4.843, 6.451, 5.723], [5.489, 3.289, 8.971], [6.142, 2.698, 3.482], [6.973, 3.185, 1.36], [10.011, 0.536, 4.817], [6.564, 7.392, 4.243], [9.277, 9.335, 7.023], [4.477, 5.89, 8.276], [0.504, 9.488, 2.14], [0.406, 8.067, 0.326], [8.524, 8.748, 1.299], [4.338, 8.751, 3.901], [5.914, 3.469, 6.063], [2.926, 4.164, 2.021], [0.596, 2.948, 2.833], [1.975, 5.256, 4.456], [8.314, 2.884, 9.086], [0.715, 4.323, 7.385], [2.24, 6.119, 6.932], [9.504, 5.552, 9.2], [2.643, 0.577, 3.36], [4.115, 0.519, 8.77], [3.891, 9.427, 1.08], [2.399, 0.478, 6.091], [4.959, 1.003, 5.676], [4.375, 2.015, 1.27], [2.834, 6.976, 2.297], [9.892, 5.181, 1.376], [5.389, 5.121, 2.806], [10.169, 6.741, 3.117], [2.803, 2.995, 9.316], [6.967, 5.311, 7.639], [3.643, 3.778, 6.736], [8.203, 7.917, 8.691], [2.951, 8.212, 8.562], [5.967, 7.767, 1.853], [3.694, 3.066, 4.036], [8.402, 2.874, 3.366], [6.584, 9.422, 5.871], [1.855, 1.276, 0.532], [1.607, 8.407, 4.477], [4.456, 6.07, 0.464], [7.408, 1.301, 5.532], [6.96, 5.419, 0.025], [9.189, 1.629, 1.608], [1.49, 2.999, 5.288]]}}, "structure_relaxed_by_dft": {"cubic_cell_side_angstrom": 10.176, "positions_angstrom": {"Al": [[6.248, 6.04, 1.519], [5.37, 8.207, 5.273], [3.675, 7.06, 7.105], [7.564, 8.022, 2.876], [8.13, 5.335, 6.267], [0.975, 1.454, 5.776], [4.597, 3.379, 2.552], [5.901, 5.778, 4.404], [0.942, 5.874, 8.113], [4.988, 9.46, 9.822], [7.429, 3.114, 5.104], [9.641, 3.141, 7.809], [1.684, 6.803, 3.699], [2.019, 3.627, 3.61], [5.266, 4.387, 7.494], [4.416, 2.682, 5.566], [3.049, 0.778, 1.717], [3.014, 9.843, 7.599], [8.451, 9.938, 5.48], [6.966, 3.653, 9.864], [2.854, 5.622, 1.099], [0.219, 9.336, 3.807], [4.256, 8.168, 2.263], [4.278, 2.157, 9.625], [7.959, 9.289, 9.841], [9.321, 1.804, 10.12], [2.071, 4.472, 6.174], [1.325, 8.477, 9.14], [7.828, 6.221, 8.876], [3.002, 9.66, 4.695]], "B": [[10.027, 0.206, 7.952], [0.144, 5.455, 0.133], [1.76, 2.339, 9.861], [9.962, 8.785, 1.295], [6.226, 0.584, 5.709], [9.231, 7.907, 7.502], [9.35, 6.05, 2.302], [4.8, 6.625, 9.397], [7.188, 2.875, 2.635], [9.579, 2.48, 2.61]], "O": [[8.808, 6.885, 6.619], [3.951, 8.716, 6.391], [6.531, 0.015, 9.998], [7.999, 6.33, 2.301], [0.373, 7.556, 7.985], [7.389, 4.956, 4.744], [10.067, 1.471, 7.237], [1.212, 10.011, 8.31], [0.478, 2.736, 9.488], [9.224, 0.258, 9.224], [5.412, 7.819, 9.283], [1.507, 5.671, 9.979], [8.682, 3.639, 6.363], [8.636, 8.918, 4.009], [4.841, 6.456, 5.712], [5.488, 3.297, 8.985], [6.145, 2.704, 3.479], [6.974, 3.205, 1.352], [10.025, 0.535, 4.828], [6.567, 7.402, 4.237], [9.279, 9.343, 7.03], [4.5, 5.904, 8.265], [0.504, 9.496, 2.147], [0.405, 8.066, 0.334], [8.524, 8.748, 1.307], [4.349, 8.766, 3.907], [5.926, 3.445, 6.084], [2.927, 4.176, 2.025], [0.601, 2.96, 2.849], [1.977, 5.259, 4.463], [8.312, 2.886, 9.085], [0.72, 4.319, 7.387], [2.239, 6.123, 6.929], [9.508, 5.546, 9.19], [2.639, 0.571, 3.373], [4.121, 0.517, 8.784], [3.893, 9.44, 1.091], [2.4, 0.472, 6.109], [4.961, 1.002, 5.646], [4.369, 2.024, 1.275], [2.846, 6.986, 2.302], [9.866, 5.161, 1.36], [5.397, 5.126, 2.798], [0.019, 6.722, 3.103], [2.801, 2.996, 9.316], [6.971, 5.3, 7.643], [3.648, 3.783, 6.738], [8.204, 7.927, 8.712], [2.946, 8.202, 8.558], [5.971, 7.778, 1.847], [3.706, 3.076, 4.038], [8.406, 2.896, 3.367], [6.592, 9.424, 5.872], [1.864, 1.277, 0.538], [1.613, 8.41, 4.483], [4.461, 6.072, 0.455], [7.419, 1.296, 5.508], [6.965, 5.439, 0.015], [9.192, 1.641, 1.614], [1.504, 2.994, 5.295]]}}, "run_times": ["melt and quench on the learned potential PET-MAD-S 1.6 (with VASP's single points, to correct its pressure), 4 runs (100 atoms): 2,738 to 7,703 s each on 4 vCPUs (AMD EPYC, Intel Xeon).", "r²SCAN+rVV10 relaxation in VASP, 6 runs (100 atoms): 159 to 470 s each on 16 vCPUs (AMD EPYC, Intel Xeon).", "r²SCAN response to a field in VASP, 4 runs (100 atoms): 382 to 1,039 s each on 16 vCPUs (AMD EPYC, Intel Xeon).", "r²SCAN+rVV10 force constants in VASP, 4 runs (100 atoms): 340 to 530 s each on 16 vCPUs (AMD EPYC, Intel Xeon).", "r²SCAN+rVV10 elastic constants in VASP, 6 runs (100 atoms): 475 to 776 s each on 16 vCPUs (AMD EPYC, Intel Xeon).", "HSE06 levels in VASP, 4 runs (100 atoms): 84 to 142 s each on 16 vCPUs (AMD EPYC, Intel Xeon).", "r²SCAN optical spectrum in VASP, 4 runs (100 atoms): 263 to 545 s each on 16 vCPUs (AMD EPYC, Intel Xeon).", "melt and quench on the learned potential PET-MAD-S 1.6, 2 runs (100 atoms): 7,565 to 7,659 s each on 4 vCPUs (AMD EPYC)."]}